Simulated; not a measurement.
{"step": "cyclo[CH(SiCl2)CHCHCHCH]* → cyclo[CH(SiCl)CHCHCHCH]* + Cl*", "face": "CoSi(100)", "about": "Part of a network of reactions for the thermal atomic layer deposition of CoSi on itself. The slab was cut from the crystal at rev-vdW-DF2's lattice (a = 4.419 Å), and is 7.5 Å thick, with its lowest 50% of atoms held and Co and Si outermost. In rev-vdW-DF2 it had the lowest surface energy, by only 1 to 3%, of 29 endings of 6 low-index faces that aren't polar, each in its smallest cell, at chemical potentials midway between those of the film's equilibria with its two neighbouring solids. In rev-vdW-DF2's tests of this slab with Cl, CO and an adatom, a finer k-mesh than the energies' moved an energy of adsorption by up to 0.008 eV (0.5%), a wider cell (where the site was the same) by 0.005 eV (0.3%), and more held layers by 0.01 eV (0.7%), where the percentages are of those energies' mean size. The clean slab has no moment in rev-vdW-DF2, but r²SCAN+rVV10 has a magnetic state that is 20 meV an atom lower, which isn't used.", "method": "Plane-wave PAW DFT in our DFT code. rev-vdW-DF2 made the structures and vibrations, from starts that learned potentials proposed, and r²SCAN+rVV10, optB88-vdW and RPBE are single points on those structures. optB88-vdW is close kin to rev-vdW-DF2, so their agreement shows little, and RPBE has no dispersion, so it binds large fragments too weakly. A star marks what is adsorbed. Each fragment is alone in its cell on a clean face, where a film that grows is crowded and rough. Energies are electronic, with no zero-point energy unless they say so. The slab is Co48Si48, with its lowest 48 atoms held, in a cell of 1.17 nm² by 25 Å, with a dipole correction. Its k-mesh is 2×2 shifted for structures and 3×3 for energies, which are extrapolated from a Gaussian smearing of 0.2 eV. Each energy had a search for lower electronic states. rev-vdW-DF2's also tested for a magnet, and the other methods have spin only where it found one. Wavenumbers are with the slab held still, so by the reduced mass the stretch of a bond to one of its atoms is too low, by up to about half where that atom is much the lighter. Reactants and products are each at their lowest found, and apart, from runs that aren't among those timed here. Atoms count as bonded within 1.22 times the sum of their covalent radii plus 0.1 Å, and hollows of different stacking aren't told apart.", "search": "The learned potential PET-MAD began 18 scans and 40 guesses with the bonds half made, and refined the lowest, which it also tried at 24 other places. Another learned potential climbed from 32 copies of the lowest tops. DFT tried 4 of the lowest paths, and a lower one may exist. Moves between sites and conformers are taken to be faster than the step. One calculator jumped between all these structures, which is the likely cause of any warning on its trajectory's energy.", "known_errors": ["Against 15 barriers of small molecules on Ru, Rh, Ir and NiAl, derived from measurements (three are those of functionals that match molecular beams, one of them RPBE), the mean absolute error was 0.41 eV (46% of the mean size) in rev-vdW-DF2, 0.50 (55%) in r²SCAN+rVV10, 0.35 (39%) in optB88-vdW and 0.16 (18%) in RPBE. On average rev-vdW-DF2 put the 7 from the gas 0.56 eV (77%) too low, the 5 splittings on the surface 0.29 eV (31%) too low and the 3 recombinations 0.28 eV (22%) too high. In rev-vdW-DF2, 29 differences between them of over 0.2 eV (0.87 on average) were 58% off, and 86% had the right sign. So rev-vdW-DF2 missed our pass mark (0.2 eV and 25%, with differences under 50% off and 85% right in sign). RPBE met it. Trends between faces are barely tested. No measured case had a halogen, a precursor or a large ligand, or was on Mo or a silicide.", "A random 162 steps were searched again on PET-MAD alone, about three times as hard and from another seed. In rev-vdW-DF2 its top was over 0.1 eV lower (about 14% of a typical barrier) in 24, and that much higher in 11. Only 10 of the lower ones were converged saddles that lead to the products, and those were at most 0.5 eV lower.", "As a test of the program alone, VASP made r²SCAN+rVV10 single points on the same structures for 1099 steps of smaller fragments without spin. Its barriers differed from our DFT code's by a mean 0.004 eV (0.6% of their mean size), and by at most 0.03."], "outcome": "The top is a saddle that was converged on DFT's forces, with a negative curvature along its mode. DFT relaxations from its two sides gave the structures before and after it. Those could stop at 0.05 eV/Å, so either may be a shelf and no true minimum.", "top_above_the_reactants_eV": {"rev-vdW-DF2": 0.11, "r²SCAN+rVV10": 0.08, "optB88-vdW": 0.29, "RPBE": 0.38, "range": "0.30 eV, 140% of their mean size (0.21 eV without RPBE)"}, "reaction_energy_eV": {"rev-vdW-DF2": -0.05, "r²SCAN+rVV10": -0.1, "optB88-vdW": 0.07, "RPBE": 0.03, "range": "0.17 eV, of values near zero (0.17 eV without RPBE)", "signs": "differ"}, "rates": {"about": "By transition-state theory, at kT/h over the highest in free energy of the top and the two sides, with no tunnelling, diffusion or count of equivalent paths. Where two fragments meet, a constant is per site, and is to be multiplied by both coverages. The adsorbate's atoms vibrate harmonically on a rigid slab, with imaginary modes and those under 50 cm⁻¹ raised to that, which understates the entropy of what is loosely bound.", "°C": [200, 300, 400], "forward": {"rev-vdW-DF2_zero_point_change_to_the_top_eV": 0.01, "rev-vdW-DF2_prefactor_over_the_top_at_300_°C_per_s": "9.4e+11", "log10_rate_constant_per_s": {"rev-vdW-DF2": [10.7, 11.0, 11.1], "r²SCAN+rVV10": [11.1, 11.2, 11.3], "optB88-vdW": [8.9, 9.4, 9.8], "RPBE": [7.9, 8.6, 9.1], "range": [3.2, 2.6, 2.2], "range_without_RPBE": [2.2, 1.8, 1.5]}}, "backward": {"rev-vdW-DF2_zero_point_change_to_the_top_eV": 0.01, "rev-vdW-DF2_prefactor_over_the_top_at_300_°C_per_s": "6.7e+11", "log10_rate_constant_per_s": {"rev-vdW-DF2": [10.0, 10.3, 10.5], "r²SCAN+rVV10": [9.8, 10.1, 10.4], "optB88-vdW": [9.5, 9.8, 10.1], "RPBE": [8.0, 8.6, 9.1], "range": [2.0, 1.7, 1.4], "range_without_RPBE": [0.5, 0.5, 0.4]}}}, "in_rev-vdW-DF2": {"apart": {"cyclo[CH(SiCl2)CHCHCHCH]*": "Si to 1 Co; C to 1 Co (×2); C to 1 Si", "Cl*": "Cl to 1 Co and 1 Si", "cyclo[CH(SiCl)CHCHCHCH]*": "Cl to 1 Co; Si to 2 Co and 3 Si; C to 1 Co (×2)"}, "along_the_path": {"before": {"eV_against_the_top_on_the_structures_mesh": -0.04, "parting_Si2–Cl3_Å": 2.33, "bonded": "Si to 2 Co and 2 Si; Cl to 1 Co; C to 1 Si; C to 1 Co (×3)"}, "top": {"eV_against_the_top_on_the_structures_mesh": 0.0, "parting_Si2–Cl3_Å": 2.69, "bonded": "Si to 2 Co and 3 Si; Cl to 1 Co; C to 1 Si; C to 1 Co (×3)"}, "after": {"eV_against_the_top_on_the_structures_mesh": -0.15, "parting_Si2–Cl3_Å": 3.3, "bonded": "Si to 2 Co and 3 Si; Cl to 1 Co and 1 Si; C to 1 Si; C to 1 Co (×3)"}}, "at_the_top": {"bonds_to_the_slab_Å": {"Si2–Co(s)": [2.26, 2.33], "Si2–Si(s)": [2.69, 2.75, 2.87], "Cl3–Co(s)": [2.31], "C6–Si(s)": [1.96], "C8–Co(s)": [2.14], "C10–Co(s)": [2.03], "C12–Co(s)": [2.24]}, "own_bonds_Å": {"Cl1–Si2": 2.14, "Si2–Cl3": 2.69, "Si2–C4": 1.89, "C4–C6": 1.55, "C6–C8": 1.51, "C8–C10": 1.43, "C4–C12": 1.52, "C10–C12": 1.41}, "bader_charge_e": -0.9, "bader_charges_e": {"Cl1": -0.72, "Si2": 1.61, "Cl3": -0.54, "C4": -0.61, "C6": -0.54, "C8": -0.14, "C10": -0.1, "C12": -0.11}, "work_function_eV": {"clean": 4.79, "with_it": 4.6}, "d_band_centre_of_the_bonded_atoms_when_clean_eV": -1.15, "largest_move_of_a_slab_atom_Å": 0.32, "wavenumbers_cm-1": "78i 78 81 103 137 155 174 204 231 245 288 340 378 453 499 596 681 742 779 821 867 893 902 920 975 992 1033 1061 1083 1142 1196 1254 1349 1369 2910 2984 3059 3075 3100", "structure_Å": "Cl1 0.00 0.00 2.55; Si2 -1.71 -0.55 1.39; Cl3 -1.60 -3.10 2.23; C4 -3.24 -0.20 2.45; H5 -3.03 -0.31 3.53; C6 -4.34 -1.18 1.98; H7 -4.41 -2.11 2.57; C8 -5.58 -0.33 1.90; H9 -6.58 -0.75 1.99; C10 -5.27 1.03 2.22; H11 -5.98 1.81 2.52; C12 -3.87 1.15 2.16; H13 -3.33 2.09 2.34; Co(s) -2.34 0.08 -0.76; Si(s) -0.16 -0.85 -0.79; Si(s) -0.76 1.76 -0.04; Si(s) -3.94 -1.54 0.10; Co(s) -1.66 -2.37 0.04; Co(s) -4.95 0.84 0.23"}}, "run_times": ["a search for a fragment's poses with the learned potential PET-MAD (109 atoms): 922 s on 16 vCPUs (AMD EPYC).", "a search for a step's saddles with the learned potential PET-MAD (109 atoms): 843 s on 16 vCPUs (AMD EPYC).", "rev-vdW-DF2 search for a saddle and its ends in our DFT code, with the learned potential PET-MAD choosing the steps, 2 runs (109 atoms): 354 to 824 s each on 16 vCPUs (AMD EPYC).", "rev-vdW-DF2 relaxation of a slab in our DFT code (96 atoms): 26 s on 16 vCPUs (AMD EPYC).", "rev-vdW-DF2 single point on a slab in our DFT code, with a search for lower electronic states, 3 runs (96 to 109 atoms): 18 to 710 s each on 16 vCPUs (AMD EPYC).", "r²SCAN+rVV10 single point on a slab in our DFT code, with a search for lower electronic states, 2 runs (96 to 109 atoms): 173 to 240 s each on 16 vCPUs (AMD EPYC, Intel Xeon).", "optB88-vdW single point on a slab in our DFT code, with a search for lower electronic states, 2 runs (96 to 109 atoms): 42 to 82 s each on 16 vCPUs (AMD EPYC).", "RPBE single point on a slab in our DFT code, with a search for lower electronic states, 2 runs (96 to 109 atoms): 36 to 68 s each on 16 vCPUs (AMD EPYC).", "searches for saddles and their ends with a learned potential, and not DFT (109 atoms): 18 s on one shared H100.", "rev-vdW-DF2 force constants of an adsorbate by finite differences in our DFT code, 3 runs (109 atoms): 480 to 681 s each on 16 vCPUs (AMD EPYC)."]}